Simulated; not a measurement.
{"material": "amorphous Sn₇₆In₂₄ oxide", "family": "amorphous oxide semiconductors", "design": {"base": "Sn", "second": "In", "second_percent": 24, "third": null, "third_percent": 0, "fourth": null, "fourth_percent": 0}, "nominal_atomic_percent": {"In": 8.33, "O": 65.28, "Sn": 26.39}, "method": "One cell of this glass, which learned potentials quenched from the melt and DFT then relaxed. One cell's values scatter about the glass's. Springs kept the hot anions from pairing. So fast a quench leaves more disorder than a real glass has, and the composition may really crystallise or unmix. VASP then calculated the cells in r²SCAN+rVV10 at one k-point, without spin. A cell counts as relaxed if no force is over 0.15 eV/Å. A learned potential proposes how the ions follow a strain or a field, and directions in which it slides are pinned. That can leave one cell's modulus a fifth too high. The moduli are Voigt's averages, an upper bound. Neighbours are counted within 1.32 times the cation's usual distance to its three nearest anions, and their means are over the cations. The mean bond length averages each kind of bond's median. The formation energy is from the elements' crystals and molecules, whose runs had their own cutoff and k-meshes, with no correction. The electrons' responses are plain r²SCAN's. ε∞ is from our DFT code, by perturbation theory on a 3×3×3 mesh, with the cells as VASP had relaxed them. The ions' part of κ is VASP's, with Born charges from a finite field at one k-point. The spectrum is VASP's, of independent electrons on a 3×3×3 mesh, with the empty bands raised by HSE06's shift. Tauc's line is fitted where α is 30,000 to 200,000 per cm, and no gap is given where it ends well below the cells' lowest transitions. The index is at 633 nm, from our DFT code's ε∞, with that spectrum's dispersion.", "check_against_measurements": {"summary": "Against measurements on dense films and bulk glasses of oxides and oxynitrides, this method's mean error, and its root-mean-square error in a change, were: density 1% low and 5% (45 cases); Young's modulus 18% low and 21% (29 cases); index 1% high and 3% (34 cases); dielectric constant κ 3% low and 37% (76 cases); Tauc gap 13% low and 23% (31 cases, and 1 with no value). Over amorphous materials of all sorts, they were 1% high and 2% for 50 bond lengths, and 1% high and 13% for 53 coordination numbers. No formation energy or thermal conductivity was compared. Those cases had ε∞ from VASP's finite field at one k-point, so the index and κ with our DFT code's ε∞ haven't been compared with measurements.", "properties": {"density": {"bar": "met", "least_change_taken_as_resolved": "12%"}, "Young's modulus": {"bar": "missed, with an error in a change of 21% (23% among films), against a bar of 11% and 64% for predicting no change", "least_change_taken_as_resolved": "26%"}, "refractive index": {"bar": "missed, with an error in a change of 4.1% among films, against a bar of 3.5% and 19% for predicting no change", "least_change_taken_as_resolved": "7%"}, "dielectric constant κ": {"bar": "missed, with an error in a change of 37% (45% among films), against a bar of 15% and 90% for predicting no change", "least_change_taken_as_resolved": "57%"}, "mean bond length": {"bar": "missed, with an error in a change of 2.7% among films, against a bar of 2% and 22% for predicting no change", "least_change_taken_as_resolved": "4%"}, "mean coordination number": {"bar": "missed, with an error in a change of 13% (15% among films), against a bar of 10% and 69% for predicting no change", "least_change_taken_as_resolved": "17%"}}}, "atoms_in_the_cell": {"In": 8, "O": 64, "Sn": 26}, "density_g_per_cm3": 6.709, "youngs_modulus_gpa": 114.538, "mean_coordination": 5.824, "mean_bond_length_angstrom": 2.081, "formation_energy_ev_per_atom": -1.746, "static_dielectric_constant": 15.307, "refractive_index": 2.177, "bulk_modulus_gpa": 112.929, "shear_modulus_gpa": 43.028, "electronic_dielectric_constant": 4.457, "hse06_gap_between_levels_at_gamma_ev": 2.225, "failures": [], "structure_from_the_learned_potential": {"cubic_cell_side_angstrom": 10.755, "positions_angstrom": {"In": [[5.428, 0.941, 10.1], [2.625, 2.549, 10.221], [8.659, 10.162, 10.694], [6.786, 6.285, 10.374], [6.051, 1.276, 3.424], [1.382, 4.866, 8.345], [3.509, 6.738, 6.698], [8.039, 3.099, 10.696]], "O": [[3.993, 0.708, 3.508], [1.741, 8.287, 2.68], [8.927, 1.421, 0.825], [7.116, 5.255, 4.081], [4.665, 10.642, 8.411], [0.896, 1.328, 10.524], [2.101, 6.635, 5.143], [4.865, 5.331, 10.721], [7.811, 2.619, 3.212], [2.847, 3.508, 4.312], [7.061, 4.635, 1.218], [1.762, 10.644, 8.652], [9.318, 10.099, 6.074], [7.189, 0.517, 5.06], [0.62, 4.448, 6.333], [6.159, 2.313, 0.698], [4.211, 8.644, 7.02], [0.233, 8.427, 7.848], [7.138, 8.167, 4.249], [10.336, 9.137, 4.033], [6.546, 10.176, 2.654], [3.661, 4.094, 6.642], [9.536, 4.239, 1.379], [5.322, 7.427, 9.399], [3.544, 0.652, 0.2], [8.84, 8.203, 9.533], [5.22, 6.076, 5.719], [9.252, 0.291, 8.691], [10.325, 5.863, 8.632], [3.289, 3.182, 1.37], [4.507, 5.55, 3.026], [5.97, 3.063, 5.652], [7.829, 4.884, 6.512], [9.696, 2.983, 9.132], [1.819, 0.101, 2.162], [10.634, 6.757, 0.72], [0.049, 9.414, 0.289], [0.529, 1.239, 6.663], [9.64, 0.817, 3.789], [9.359, 6.964, 5.893], [9.61, 4.279, 4.115], [7.217, 7.379, 7.467], [2.508, 6.07, 1.175], [5.234, 3.126, 3.202], [6.639, 9.986, 10.129], [2.834, 6.278, 8.604], [2.175, 8.349, 10.167], [1.38, 1.543, 4.423], [4.19, 8.259, 3.806], [1.721, 2.803, 8.161], [8.881, 2.549, 6.519], [1.17, 5.44, 3.182], [9.679, 6.771, 3.225], [7.326, 9.749, 7.352], [1.381, 4.244, 10.316], [8.821, 9.351, 1.94], [4.405, 8.149, 1.207], [3.538, 1.412, 6.467], [7.237, 7.125, 1.541], [6.64, 1.801, 8.146], [0.812, 2.899, 2.113], [4.44, 2.756, 9.274], [2.093, 9.827, 5.404], [7.634, 4.705, 9.373]], "Sn": [[9.698, 2.314, 2.473], [4.661, 4.366, 4.714], [5.857, 9.013, 8.389], [8.312, 9.903, 3.906], [2.839, 6.646, 3.123], [2.907, 9.774, 3.504], [0.056, 5.833, 4.855], [0.187, 1.384, 8.645], [7.21, 6.637, 5.618], [3.621, 6.941, 10.489], [3.071, 10.317, 7.208], [8.318, 5.533, 2.482], [7.945, 3.492, 5.019], [1.909, 10.31, 0.045], [5.876, 8.281, 2.523], [8.011, 0.807, 7.016], [0.245, 0.0, 5.102], [2.534, 2.05, 2.846], [4.943, 2.609, 7.388], [0.116, 7.727, 9.7], [10.517, 8.32, 2.156], [0.78, 4.893, 1.287], [1.931, 2.75, 6.032], [9.035, 4.439, 7.981], [9.034, 8.461, 7.418], [5.129, 4.002, 1.422]]}}, "structure_relaxed_by_dft": {"cubic_cell_side_angstrom": 10.757, "positions_angstrom": {"In": [[5.425, 0.943, 10.094], [2.615, 2.542, 10.231], [8.654, 10.162, 10.703], [6.818, 6.321, 10.358], [6.068, 1.287, 3.361], [1.397, 4.865, 8.348], [3.519, 6.722, 6.708], [8.033, 3.095, 10.696]], "O": [[4.009, 0.711, 3.501], [1.739, 8.289, 2.687], [8.917, 1.413, 0.828], [7.12, 5.256, 4.087], [4.663, 10.657, 8.398], [0.881, 1.317, 10.524], [2.099, 6.64, 5.156], [4.89, 5.354, 10.723], [7.829, 2.628, 3.201], [2.87, 3.504, 4.326], [7.071, 4.629, 1.211], [1.758, 10.633, 8.651], [9.323, 10.105, 6.076], [7.189, 0.537, 5.036], [0.622, 4.447, 6.33], [6.152, 2.3, 0.712], [4.203, 8.643, 7.017], [0.215, 8.445, 7.871], [7.139, 8.17, 4.263], [10.344, 9.136, 4.038], [6.537, 10.167, 2.645], [3.662, 4.116, 6.662], [9.548, 4.24, 1.378], [5.317, 7.451, 9.412], [3.538, 0.637, 0.186], [8.816, 8.178, 9.55], [5.233, 6.079, 5.724], [9.243, 0.266, 8.687], [10.333, 5.852, 8.641], [3.298, 3.18, 1.371], [4.513, 5.568, 3.036], [5.975, 3.08, 5.666], [7.847, 4.882, 6.515], [9.68, 2.96, 9.133], [1.82, 0.1, 2.161], [10.633, 6.752, 0.729], [0.033, 9.412, 0.289], [0.529, 1.232, 6.66], [9.649, 0.809, 3.771], [9.361, 6.975, 5.904], [9.612, 4.286, 4.126], [7.217, 7.374, 7.486], [2.521, 6.064, 1.183], [5.252, 3.144, 3.199], [6.645, 9.995, 10.105], [2.836, 6.291, 8.617], [2.165, 8.341, 10.185], [1.367, 1.561, 4.42], [4.194, 8.26, 3.82], [1.71, 2.797, 8.164], [8.889, 2.543, 6.519], [1.171, 5.432, 3.193], [9.678, 6.774, 3.228], [7.299, 9.749, 7.31], [1.385, 4.244, 10.318], [8.814, 9.349, 1.945], [4.4, 8.161, 1.218], [3.532, 1.424, 6.477], [7.232, 7.118, 1.557], [6.646, 1.812, 8.146], [0.826, 2.898, 2.107], [4.435, 2.76, 9.276], [2.104, 9.843, 5.394], [7.636, 4.709, 9.369]], "Sn": [[9.713, 2.311, 2.46], [4.677, 4.374, 4.713], [5.848, 9.02, 8.379], [8.309, 9.906, 3.906], [2.835, 6.647, 3.131], [2.923, 9.777, 3.493], [0.055, 5.844, 4.861], [0.178, 1.369, 8.641], [7.22, 6.637, 5.63], [3.626, 6.946, 10.497], [3.067, 10.321, 7.204], [8.321, 5.523, 2.487], [7.952, 3.484, 5.019], [1.897, 10.303, 0.046], [5.874, 8.271, 2.538], [8.003, 0.805, 7.004], [0.248, 0.002, 5.092], [2.543, 2.052, 2.853], [4.943, 2.621, 7.391], [0.101, 7.717, 9.711], [10.515, 8.321, 2.161], [0.789, 4.893, 1.29], [1.926, 2.758, 6.038], [9.044, 4.43, 7.987], [9.023, 8.478, 7.426], [5.133, 4.013, 1.412]]}}, "run_times": ["r²SCAN response to a field in our DFT code, 4 runs (98 atoms): 26 to 35 s each on one H100."]}